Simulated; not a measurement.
{"formula": "La2Ni4SnAs3", "space_group": "P-4m2", "property": "plasma frequency and Fermi velocity", "method": {"name": "r²SCAN", "program": "The DFT code and BoltzTraP2 26.3.1", "known_error": "In our tests on 28 metals, its plasma frequencies missed the measured ones by 13% in the median and were mostly too high, most of all in the magnets Fe and FeSn, at 1.7 and 2.6 times the measured."}, "notes": ["BoltzTraP2 interpolated the bands from 720 irreducible k-points. The sums over the Fermi surface are at 300 K, without spin–orbit coupling. The plasma frequency is Drude's, unscreened. All electrons are taken to have one mean free path λ, which isn't calculated. Correlations that make electrons heavier are left out."], "values": {"plasma_frequency_eV": 3.59, "rms_fermi_velocity_1e5_m_per_s": 3.86, "resistivity_times_mean_free_path_1e-16_ohm_m2": 16.0, "lowest_plasma_frequency_eV": 2.61, "highest_plasma_frequency_eV": 4.0, "resistivity_times_mean_free_path_along_best_axis_1e-16_ohm_m2": 13.1, "resistivity_times_mean_free_path_along_worst_axis_1e-16_ohm_m2": 28.6}, "structure": {"cell": {"a": 4.242, "c": 9.869}, "sites": [["La", "2g", 0, 0.5, 0.2337], ["Ni", "1a", 0, 0, 0], ["Ni", "1b", 0.5, 0.5, 0], ["Ni", "2g", 0, 0.5, 0.6355], ["Sn", "1c", 0.5, 0.5, 0.5], ["As", "1d", 0, 0, 0.5], ["As", "2g", 0, 0.5, 0.8766]], "relaxed_in": "r²SCAN", "starting_structure": "a calculated one from the Alexandria database"}, "ground_state": {"method": "r²SCAN", "program": "dft", "energy_above_hull_meV_per_atom": 71, "magnetic_order": "none"}, "notes_on_the_results": {"notes": ["The plasma frequency is 4.00 eV in the ab plane and 2.61 along c, with a root mean square of 3.59. On their own k-mesh, these sums have 0.59 states per eV and atom at the Fermi level.", "The resistivity times λ is 13.1 × 10⁻¹⁶ Ω m² in the ab plane and 28.6 along c, with a harmonic mean of 16.0."]}, "run_times": {"this_property": ["r²SCAN single point with band energies (10 atoms, 256 k-points, bands at 50 k-points): 39 s on 4 vCPUs (Intel Xeon).", "r²SCAN single point with band energies, 6 runs (10 atoms, 256 k-points): from 23 s (bands at 126 k-points) to 47 s (bands at 320 k-points) on 16 vCPUs (Intel Xeon), summing to 3.4 min.", "BoltzTraP2, band interpolation and Boltzmann transport, 4 runs (10 atoms, 5 bands): from 3 s (50 irreducible k-points) to 8 s (720 irreducible k-points) on 4 vCPUs (AMD EPYC), summing to 17 s.", "Together these used 57 vCPU-minutes."]}}